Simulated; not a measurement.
{"formula": "OsAs2", "space_group": "Pnnm", "property": "relaxed structure and ground state", "method": {"name": "r²SCAN", "program": "dft", "spin_orbit_shift_from": {"band gap": "r²SCAN+SOC", "formation energy": "r²SCAN+SOC"}, "in_general": "The crystal is relaxed with density functional theory in a plane-wave PAW code, using r²SCAN, a meta-GGA functional, with spin. DFT starts from a learned potential's guess (PET-MAD or PET-OMat) where that lies near the starting structure, and from the starting structure too where the guess goes far. A few collinear magnetic orders are tried wherever a moment survives, and the relaxation keeps the starting symmetry unless such an order lowers it. All this is at 0 K, for perfectly ordered crystals, without zero-point energy, spin–orbit coupling, a Hubbard U or long-range dispersion forces."}, "values": {"volume_Å3_per_atom": 17.06, "density_g_per_cm3": 11.04, "formation_energy_eV_per_atom": -0.282, "cohesive_energy_eV_per_atom": 4.9, "band_gap_eV": 0.8, "least_direct_gap_eV": 1.06, "formation_energy_with_spin_orbit_eV_per_atom": -0.269, "band_gap_with_spin_orbit_eV": 0.77, "magnetic_order": "none"}, "structure": {"cell": {"a": 5.42, "b": 6.208, "c": 3.041}, "sites": [["Os", "2a", 0, 0, 0], ["As", "4g", 0.171, 0.3664, 0]], "relaxed_in": "r²SCAN", "starting_structure": "a measured one from the Crystallography Open Database", "before_relaxation": {"space_group": "Pnnm", "cell": {"a": 5.412, "b": 6.19, "c": 3.013}, "sites": [["Os", "2a", 0, 0, 0], ["As", "4g", 0.1701, 0.3671, 0]]}}, "measured": ["Measured at an unlisted temperature: a = 5.412 Å, b = 6.190 Å and c = 3.013 Å (Acta Chemica Scandinavica A 31, 253, 1977; COD 9009917). The relaxed volume is 1.4% larger. In the measured cell, the relaxed fractional coordinates put every atom within 0.01 Å of its measured place."], "notes_on_the_results": {"notes": ["Relaxed OsAs₂: space group Pnnm, 6 atoms in the primitive cell, 17.06 Å³ per atom, 11.04 g/cm³", "Neighbours: Os has 6 As (2 at 2.46 and 4 at 2.49 Å) and 2 Os at 3.04 Å [OsAs₆ octahedron, angles 75 to 105°]. As has 3 Os (1 at 2.46 and 2 at 2.49 Å) and 1 As at 2.49 Å.", "Formation energy: −0.282 eV per atom, from hcp Os (space group P6_3/mmc) and black As (space group Cmce, not its usual form).", "Magnetism: no moments survive from a start with parallel spins.", "Band gap (r²SCAN): 0.80 eV, indirect, from a point near k = (0, 0.37, 0.19) to a point near k = (0, 0, 0.21). The least direct gap is 1.06 eV, at a point near k = (0.01, 0.25, 0.22). Here k is in the reciprocal axes of the conventional cell.", "Band gap in r²SCAN, with spin–orbit coupling: 0.77 eV, against 0.80 eV without it. With it the least direct gap is 1.00 eV.", "In r²SCAN the coupling raises the formation energy by 0.013 eV per atom, to −0.269."]}, "run_times": {"this_calculation": ["The learned potential PET-MAD, first guess at the structure, which DFT may not use (6 atoms): 12 s on 4 vCPUs (AMD EPYC).", "r²SCAN single point, 4 runs (6 atoms): from 3 s (108 k-points) to 7 s (384 k-points) on 4 vCPUs (AMD EPYC), summing to 22 s.", "r²SCAN relaxation (6 atoms, 168 k-points, 6 steps): 8 s on 4 vCPUs (AMD EPYC).", "r²SCAN single point with band energies, 3 runs (6 atoms, 224 k-points): from 5 s (bands at 38 k-points) to 9 s (bands at 206 k-points) on 4 vCPUs (AMD EPYC), summing to 19 s.", "r²SCAN+SOC single point with band energies (6 atoms, 108 k-points, bands at 17 k-points): 8 s on 4 vCPUs (AMD EPYC).", "Together these used 4.6 vCPU-minutes."]}}